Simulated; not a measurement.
{"film": "amorphous In–Ga–Zn oxide (In:Ga:Zn = 1:1:4)", "defect": "an oxygen vacancy", "method": "Plane-wave PAW DFT in VASP 6.6.1, with the potentials In_d, Ga_d_GW, Zn, O and H, at 450 eV, in a periodic amorphous cell of about 72 metal atoms, made self-consistent at the one k-point (¼, ¼, ¼). Each run begins with a rough one in PBEsol, which in a charged cell gives a BRMIX warning, as it starts from neutral atoms. Every run is a single point at a structure that r²SCAN relaxed in our DFT code, in a cell that a learned potential had quenched. A defect's structure is a minimum from a search about one site. It needn't be the lowest there, nor its charge the stable one. The cell has one defect for about 100 O, and a uniform background cancels any charge. Its O are matched to the perfect film's by the least movement, which also names any vacant site, and a distance from the defect is from the nearest of that site and its H. r²SCAN and LAK are meta-GGAs, and HSE06 is a screened hybrid. A shift is a core electron's binding energy, as XPS sees it, less its element's mean in the perfect cell. An initial-state shift has no hole, and is that of the depth of r²SCAN's 1s level, for the metals too. A shift with the hole comes from the cost in total energy of taking an electron from one atom's O 1s, In 3d, Ga 2p or Zn 2p shell and out of the cell, while the valence electrons relax, without spin, and the atoms and the other core electrons are held. That cost less the 1s level's depth is set against its mean over eight O, or two atoms of that metal, drawn at random from the perfect cell, and the difference is added to the initial-state shift. A defect's cell is aligned with the perfect one on the levels of the half of the atoms that lie furthest from the defect. The atoms described are any hydroxyl's O, the nearest metal to any H on metal and, where electrons are trapped, the nearby metal or pair of metals whose spheres gain most s electrons in r²SCAN. Beside an H, those must also match the metals that hold the electrons in our DFT code. If that leaves no O or no metal, the most changed one is added, which is that within 4 Å whose 1s level the defect moves most, up or down. In, Ga and Zn count as bonded to O within 2.65, 2.35 and 2.5 Å, and to H within 2.45, 2.2 and 2.25, and H to O within 1.3.", "film's_making": "The film is modelled by 6 cubic, periodic and stoichiometric cells of 156 atoms, with no surface and no hydrogen of their own. A learned potential cooled each from a melt, at 10 K/ps from 1,900 to 700 K, at no pressure. 2 more of this film's cells were dropped for beginning to crystallise. r²SCAN relaxed the cells to zero pressure, though a cube keeps a shear stress of about 1 GPa, and aged them: it put a vacancy (neutral, and +2) or a proton at each O, or a hydride beside each metal atom, relaxed, undid that and relaxed again, and kept any form that was over 0.04 eV lower with no O–O or metal–metal bond. A wider search can still find lower ones. A sputtered or ALD film isn't made so, and its structure may differ.", "known_errors": "An initial-state shift can have the wrong sign beside a defect: in our first 450 or so defects, r²SCAN's hole added 0.4 to 1.0 eV at a hydroxyl, and took 0.3 to 1.0 eV from a metal with trapped electrons, 0.2 ± 0.1 from a hydride's metal and 0.1 ± 0.2 from an O beside a vacancy. Beside a charged defect that was alone, with no free carriers, the shifts would be roughly 0.2 eV higher for each positive charge and lower for each negative one, which can be 100% of them, and that isn't added. The few drawn atoms leave the zero of the shifts with a hole unsure by about 0.04 eV, or 8% of a shift of 0.5 eV. In five defects' cells, a cutoff of 600 eV or four k-points moved r²SCAN's shifts by at most 0.01 eV, or 2% of their mean size. Between gases, such shifts were within about 5% of those of PySCF with all electrons, though each metal had only two or three gases. No larger cell was tried, and no second code has repeated a film.", "lab_check": "Against hydroxyls' measured O 1s shifts in eight crystalline hydroxides and oxyhydroxides, r²SCAN's were 14% (0.16 eV) off on average, mostly too small, which passes our bar of 25%. LAK's and HSE06's were 12% off. In amorphous InGaZnO₄, ZnGa₂O₄ and ZnAl₂O₄, seven separations of O 1s from a metal's line, less the same in that metal's own oxide, were 92% (0.23 eV) off in r²SCAN, which misses that bar, though the sources themselves scatter by 0.1 to 0.3 eV. The shifts of metal–metal bonds in GaSe and InSe had the right sign and were 33% too small, but are too few for a test. No shift at a vacancy or a hydride was checked.", "series": "XPS shifts: oxygen vacancies in amorphous In–Ga–Zn oxide (In:Ga:Zn = 1:1:4)", "cell": {"name": "cell 4, site 130", "atoms_with_no_defect": "In12 Ga12 Zn48 O84", "side_Å": 12.52, "film's_density_g/cm³": 5.7}, "charge": "+2", "metals_about_the_vacant_site_in_the_perfect_film": "InGaZn", "atoms_within_4_Å_of_the_defect_or_described_below,_by_their_numbers_in_this_cell,_xyz_in_Å": "the vacant site: 0.00 0.00 0.00; In 2: -0.08 -1.65 1.48; Zn 37: 1.09 1.98 -0.52; O 134: -0.48 2.07 -1.62; O 126: -0.04 -2.80 -0.22; O 116: 2.19 -1.31 1.21; Ga 23: -0.56 -2.07 -1.86; O 107: 1.54 2.07 1.33; O 84: 0.27 -0.82 -2.88; O 85: -2.25 -1.38 -1.52; O 120: -2.10 -1.35 1.76; Zn 53: 1.99 0.41 2.32; O 145: 0.39 -0.37 3.16; O 86: -1.66 1.62 2.26; Zn 42: -0.20 2.77 1.89; Zn 56: -0.53 0.91 -3.22; Zn 70: -3.30 -1.09 0.10; O 127: 2.61 1.92 -1.64; Zn 31: -3.07 1.90 1.12; Ga 13: -1.55 3.47 -1.07; In 10: -1.79 -0.05 3.53", "about_this_form": ["The perfect film here is a lower form of the cell, to which the search for this defect led, though the drawn atoms are the first form's."], "atoms": [{"line": "O 1s of atom 107", "is": "the most changed O within 4 Å", "neighbours_(and_how_many_O_each_metal_has)": "Zn at 1.91 Å (3 O), Zn at 1.96 Å (4 O), Zn at 1.98 Å (4 O), Zn at 2.02 Å (4 O)", "from_the_defect_Å": 2.9, "in_the_perfect_film": "Zn at 1.93 Å (4 O), Zn at 1.96 Å (4 O), Zn at 1.97 Å (4 O), Zn at 2.03 Å (4 O)", "moved_from_there_Å": 0.06, "initial-state_shift_in_r²SCAN_eV": 0.86, "of_which_the_change_from_the_perfect_film_eV": 0.43, "shift_with_the_hole_eV": {"r²SCAN": 0.89, "LAK": 0.88, "HSE06": 0.93}}, {"line": "Zn 2p of atom 37", "is": "the most changed metal within 4 Å", "neighbours": "O at 1.89, 1.91 and 1.92 Å; nearest metal Zn at 2.85 Å", "from_the_defect_Å": 2.32, "in_the_perfect_film": "O at 1.89, 1.90, 2.03 and 2.14 Å; nearest metal Zn at 2.93 Å", "moved_from_there_Å": 0.54, "initial-state_shift_in_r²SCAN_eV": 0.93, "of_which_the_change_from_the_perfect_film_eV": 0.85, "shift_with_the_hole_eV": {"r²SCAN": 0.87, "LAK": 0.86, "HSE06": 0.93}}], "other_atoms_within_4_Å": {"columns": "the atom (and its neighbours), its distance from the defect in Å, its initial-state shift in r²SCAN, and the change in that from the perfect film, in eV", "rows": ["In 2 (5 O, was 6 O) 2.22 0.83 0.70", "O 134 (GaZn2, was InGaZn2) 2.67 0.42 0.21", "O 126 (InGaZn2) 2.80 1.05 0.36", "O 116 (InGaZn2) 2.82 1.02 0.32", "Ga 23 (4 O) 2.84 0.19 0.27", "O 84 (InGaZn) 3.01 -0.50 -0.17", "O 85 (InGaZn) 3.04 0.20 0.12", "O 120 (In2Zn2) 3.05 0.61 0.29", "Zn 53 (4 O) 3.09 0.20 0.12", "O 145 (In3Zn) 3.21 0.55 0.21", "O 86 (InZn2) 3.24 0.13 0.01", "Zn 42 (4 O) 3.36 0.38 0.06", "Zn 56 (4 O) 3.38 -0.15 -0.20", "Zn 70 (4 O) 3.47 0.23 0.10", "O 127 (In2Zn) 3.64 0.04 0.30", "Zn 31 (3 O) 3.78 0.82 -0.03", "Ga 13 (4 O) 3.94 0.19 0.12", "In 10 (6 O) 3.96 -0.17 0.01"]}, "initial-state_shifts_in_r²SCAN_of_the_cell's_83_O": {"mean_change_from_the_perfect_film_of_the_10_within_4_Å_eV": 0.21, "greatest_eV": {"here": 1.48, "at_the_same_sites_in_the_perfect_film": 0.91}, "number_over_+0.8_eV": {"here": 6, "at_the_same_sites_in_the_perfect_film": 1}}, "rough_addition_to_the_shifts_beside_the_defect_if_it_were_alone,_with_no_background_or_free_carriers,_as_a_point_charge_in_the_film's_calculated_static_permittivity_eV": 0.44, "mean_seconds_for_one_hole_on_16_vCPUs,_with_the_last_two_starting_from_r²SCAN's_orbitals": {"the start in PBEsol": 242, "r²SCAN": 374, "LAK": 422, "HSE06": 2808}, "run_times": ["r²SCAN ground state, with core levels and field gradients, in VASP, 2 runs (155 to 156 atoms): 528 to 578 s each on 16 vCPUs (AMD EPYC, Intel Xeon).", "single points with a core hole in r²SCAN, then LAK, then HSE06, in VASP, 2 runs (155 atoms): 3,541 to 4,153 s each on 16 vCPUs (AMD EPYC, Intel Xeon).", "LAK ground state, with core levels and field gradients, in VASP (155 atoms): 871 s on 16 vCPUs (AMD EPYC).", "HSE06 ground state, with core levels and field gradients, in VASP (155 atoms): 2,611 s on 16 vCPUs (AMD EPYC)."]}